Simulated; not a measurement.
{"formula": "Mg6ZnCrO8", "space_group": "P4/mmm", "property": "magnetocrystalline anisotropy and orbital moments", "method": {"name": "r²SCAN with spin–orbit coupling, by second variation with a local stand-in for r²SCAN's exchange–correlation kernel in the spins' response", "program": "dft", "known_error": "On 20 ferromagnetic metals in our tests, given their measured structures and orders, it had the measured easy direction for 15 and the anisotropy constant within a factor of two for 10, but another order can reverse its sign."}, "notes": ["These values belong to the calculated collinear order, which may well not be the real one, and another order would have others.", "The finest k-mesh has 3,240 points, with 92 empty bands and a smearing of 0.1 eV.", "An element's sites are numbered as they come in the structure.", "The remaining notes are on the crystal's structure and ground state.", "r²SCAN+U can choose the wrong magnetic order, or give one to a crystal that really has none."], "caution": "The crystal's structure or ground state is in some doubt; see the notes after the results.", "values": {"anisotropy_constant_MJ_per_m3": null}, "structure": {"cell": {"a": 4.263, "c": 8.395}, "sites": [["Mg", "1a", 0, 0, 0], ["Mg", "1c", 0.5, 0.5, 0], ["Mg", "4i", 0, 0.5, 0.2505], ["Zn", "1b", 0, 0, 0.5], ["Cr", "1d", 0.5, 0.5, 0.5], ["O", "2e", 0, 0.5, 0.5], ["O", "2f", 0, 0.5, 0], ["O", "2g", 0, 0, 0.247], ["O", "2h", 0.5, 0.5, 0.248]], "relaxed_in": "r²SCAN+U (U = 1 eV on Cr)", "starting_structure": "a calculated one from the Materials Project"}, "ground_state": {"method": "r²SCAN+U", "program": "dft", "energy_above_hull_meV_per_atom": 111, "magnetic_order": "ferromagnetic", "kind_of_order_is_decided_in_this_method": false}, "notes_on_the_results": {"notes": ["None of the figures below is given as a value, since it is an oxide or a halide that comes out as a metal, which is often false and then spoils the anisotropy.", "Spin–orbit coupling is added to the collinear state by second variation. In r²SCAN the spin moments within atomic spheres are Cr 3.20, O1 0.04 μB. This calculation leaves out the U, so its moments and gap differ from the ground state's. The net spin moment gives μ₀M = 0.30 T.", "The spins come out lying in the plane at right angles to c. Along c they cost 0.145 meV per magnetic atom more, so K = −0.152 MJ/m³, to within about 0.006 from the k-points and their smearing.", "Orbital moments within atomic spheres, in second variation, with the spins along c and then along a, and positive where parallel to the atom's spin: Cr −0.017 and −0.022 μB.", "The remaining notes are on the crystal's structure and ground state.", "The magnetic order is undecided, since the lowest states are too close to rank with confidence.", "The Cr ions lie on a symmetry axis and, by a rough count from the net moment, may have their d level partly filled, and no run started from a Jahn–Teller distortion that alternates from ion to ion. So r²SCAN+U could have missed a gap that needs such a distortion, or an order of the orbitals or charges.", "The ground state's Fermi level lies about 1.6 eV above a gap of about 0.6 eV, with 1 electron between them for every 16 atoms.", "The crystal comes out as a metal with its U, which suits insulators: a U favours moments, and an order of charges or orbitals that would open a gap can be missed."]}, "run_times": {"this_property": ["r²SCAN single point with force-theorem magnetic anisotropy, 2 runs (16 atoms, 405 k-points, spin-polarised): 46 s and 90 s (3,240-point k-mesh for the non-self-consistent bands) on 16 vCPUs (AMD EPYC).", "pymatgen, Ewald sums of magnetic dipoles: 1 s on 4 vCPUs (Intel Xeon).", "Together these used 36 vCPU-minutes."]}}